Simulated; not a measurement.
{"formula": "Mn2CrS6", "space_group": "C2/m", "property": "orbital make-up of the electronic states", "method": {"name": "r²SCAN+rVV10, with Löwdin's projections of the states", "program": "our DFT code", "known_error": "In our tests on 61 crystals, our DFT code and VASP agreed within 0.05 eV on a centre and 1 point on a share nine times in ten, but another choice of orbitals often changes a share by 10 to 60% of itself, and typically moves a centre by 0.1 eV, or by 0.3 for an early metal's d and 0.7 for a metal's p."}, "notes": ["Our DFT code projects the states on free atoms' orbitals, made orthogonal by Löwdin's method, and our own script averages over energy, so counts and shares are approximate.", "A shell's centre is the mean energy of the middle 80% of its filled states, over all its element's atoms, and its marks are the means around their 10% and 90% points. Its count includes its share of the bonds, so a formally empty shell has one too.", "Energies are from the Fermi level, and states are counted down to −12 eV, or −17 for Cr 3d and S 3p. A shell may have gaps between its marks, so its centre is a mean and needn't be a level. Weight in a distant band can pull a mark far out, and the centre too.", "Densities of states are of both spins, and are converged to about 5%, except beside narrow peaks and in dips. Those at the Fermi level are averaged over about 0.1 eV, so beside a steep edge they take in its tail.", "The rest of the states lies in shells that aren't named, such as most elements' outer s, or in no orbital, as between the atoms. Most metals' empty p shells aren't projected on, so their neighbours' counts and shares take in part of that weight.", "The remaining notes are on the crystal's structure and ground state.", "Without a U, r²SCAN+rVV10 can turn an insulating sulfide or selenide with moments into a metal, as r²SCAN did GaV₄S₈ in our tests, though most such metals had no gap in HSE06 either.", "r²SCAN+rVV10 can give a metal moments that are too large, or that the real one lacks, and can choose the wrong order."], "values": {"filled_shells": {"Mn 3d": {"electrons_per_atom": 5.2, "centre_eV": -3.47, "lower_mark_eV": -5.0, "upper_mark_eV": -1.8}, "Cr 3d": {"electrons_per_atom": 4.8, "centre_eV": -2.23, "lower_mark_eV": -5.9, "upper_mark_eV": -0.5}, "S 3p": {"electrons_per_atom": 4.5, "centre_eV": -3.01, "lower_mark_eV": -5.1, "upper_mark_eV": -0.9}}, "states_at_the_fermi_level_per_eV_per_atom": 0.29, "mean_states_per_eV_per_atom_in_ranges_from_the_fermi_level": {"−1.5 to 0 eV": 0.58, "−0.3 to 0 eV": 0.36, "0 to 0.3 eV": 0.32, "0 to 1.5 eV": 0.35}, "shares_at_the_fermi_level_percent": {"S 3p": 74, "Cr 3d": 19, "Mn 3d": 4, "the rest": 3}, "states_at_the_fermi_level_per_eV_per_atom_of_its_element": {"Mn 3d": 0.048, "Cr 3d": 0.51, "S 3p": 0.33}}, "structure": {"cell": {"a": 14.836, "b": 3.344, "c": 6.859, "beta": 104.89}, "sites": [["Mn", "4i", 0.3339, 0, 0.6666], ["Cr", "2a", 0, 0, 0], ["S", "4i", 0.1653, 0, 0.096], ["S", "4i", 0.1698, 0, 0.5728], ["S", "4i", 0.4956, 0, 0.7538]], "relaxed_in": "r²SCAN+rVV10", "starting_structure": "a calculated one from the Alexandria database"}, "ground_state": {"method": "r²SCAN+rVV10", "program": "our DFT code", "energy_above_hull_meV_per_atom": 48, "magnetic_order": "ferromagnetic"}, "notes_on_the_results": {"notes": ["Within 1.5 eV of the Fermi level the density of states, per eV and atom and averaged over about 0.1 eV, is highest (0.81) at the upper end of that range. Unaveraged, it is under 0.002, as in a gap or a very light band, from about +0.43 to +0.68 eV."]}, "run_times": {"this_property": ["Our DFT code, r²SCAN+rVV10 single point with density of states (9 atoms, 726 k-points, 4,000-point k-mesh for the density of states, spin-polarised): 2.2 min on 16 vCPUs (AMD EPYC)."]}}